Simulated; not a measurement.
{"formula": "Ba3SrSn2O6", "space_group": "P-3m1", "property": "band gap", "method": {"name": "HSE06, without phonons or spin–orbit coupling, but for the values that name the coupling", "program": "dft", "known_error": "In our tests on 31 oxides and halides of Zn, Cd, Ga, In, Ge, Sn or Sb, HSE06's gap was nearly always narrower than the measured one, by 0.55 eV on average."}, "notes": ["The change that spin–orbit coupling makes to the gap is from HSE06 made self-consistent with it."], "structure": {"cell": {"a": 6.256, "c": 7.099}, "sites": [["Ba", "1a", 0, 0, 0], ["Ba", "2d", "1/3", "2/3", 0.3818], ["Sr", "1b", 0, 0, 0.5], ["Sn", "2d", "1/3", "2/3", 0.8617], ["O", "6i", 0.1772, 0.8228, 0.7043]], "relaxed_in": "r²SCAN", "starting_structure": "a calculated one from the Alexandria database"}, "values": {"band_gap_eV": 2.7, "gap_type": "indirect", "valence_top_at": "Γ", "conduction_bottom_at": "K", "least_direct_gap_eV": 3.07, "least_direct_gap_at": "Γ", "band_gap_with_spin_orbit_eV": 2.7, "least_direct_gap_with_spin_orbit_eV": 3.05}, "ground_state": {"method": "r²SCAN", "program": "dft", "energy_above_hull_meV_per_atom": 14, "band_gap_eV": 2.28, "band_gap_with_spin_orbit_eV": 2.28, "magnetic_order": "none"}, "run_times": {"this_property": ["HSE06 single point with band energies (12 atoms, 4×4×4 k-mesh, bands at 2 k-points): 23 s on 16 vCPUs (AMD EPYC).", "HSE06 single point (12 atoms, 18 k-points): 9 s on 16 vCPUs (AMD EPYC).", "HSE06+SOC single point (12 atoms, 18 k-points): 55 s on 16 vCPUs (AMD EPYC).", "Together these used 23 vCPU-minutes."]}}